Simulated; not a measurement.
{"material": "amorphous SiO₂/largely crystalline HfO₂ with an oxide layer of 50% Ga and 50% Li", "family": "dipole layers between amorphous silica and largely crystalline hafnia", "design": {"dopant": "Li", "codopant": "Ga", "share": 50}, "added_cations_1e14_per_cm2": {"Ga": 3.63, "Li": 3.63}, "method": "Learned potentials made this structure. NEP89 quenched the two films, and PET-MAD relaxed them, and then, with every mass set to 25 u, melted the middle of the stack at 5000 K, held it at 3200 K for 4.5 ps, cooled it to 1400 K in 9 ps and then to 100 K, and relaxed it. r²SCAN at 500 eV (PAW, Γ point, dipole correction) then relaxed it for up to 12 steps, towards 0.12 eV/Å. Atoms tagged 0 stayed where the potentials put them, and those tagged 2 moved as one body. The undoped stacks' and crystalline oxides' values were calculated beforehand in the DFT code, with the same PAW files. A threshold shift is the vacuum step of a blank, which is the same stack with a layer of HfO₂, less this stack's.", "check_against_measurements": "This method missed its check: for six elements, differences between mean shifts were 0.32 V off, where 0.25 was allowed and predicting no change gives 0.44. That supports a large change's direction, and not its size. The other quantities are unchecked. No measured shift was compared for Ga. No measured shift was compared for Li.", "limits": "There is no silicon channel, gate metal or fixed charge, and the layer was put at the interface by hand. The potentials have no explicit long-range electrostatics. PET-MAD's energies favour large dipoles more than r²SCAN's do, so it probably exaggerates differences between layers. The slab's free faces can set its gap. The melt's height is fixed by an assumed volume for each oxide, which the added thickness mostly repeats.", "note": "This is one small glass. Its step scatters from glass to glass by 0.6 to 1.2 V, depending on the layer, so only the mean of many is a prediction. A state's shares are as the DFT code divides it among the atoms, and another division would give other shares.", "zero_of_the_shifts": "The blank only adds HfO₂ to HfO₂, which should shift nothing, yet its vacuum step lies 0.26 ± 0.05 V from that of the stack with no layer, for an unknown cause. So the zero of these shifts is unsure by about that much, and those from the blank were mostly more negative than the measured ones.", "threshold_shift_of_all_cells_V": {"mean": -0.603, "standard_error": 0.082, "cells": 127, "mean_from_the_stack_with_no_layer": -0.336}, "r2SCAN": {"vacuum_step_hafnia_less_silica_eV": -0.995, "slab_gap_eV": 4.119, "highest_filled_state_shares": {"Si": 0.0, "O": 0.96, "Hf": 0.03, "Li": 0.01, "Ga": 0.01}, "lowest_empty_state_shares": {"Si": 0.0, "O": 0.42, "Hf": 0.57, "Li": 0.0, "Ga": 0.01}, "threshold_shift_V": -1.147, "largest_force_left_eV_per_angstrom": 0.112, "dopants": {"Ga": {"effective_coordination_number": 3.96, "oxygen_bond_angstrom": 1.857, "share_of_its_oxygens_on_Si": 0.31, "share_of_its_oxygens_on_Hf": 0.62}, "Li": {"effective_coordination_number": 3.34, "oxygen_bond_angstrom": 1.953, "share_of_its_oxygens_on_Si": 0.17, "share_of_its_oxygens_on_Hf": 0.67}}, "Si_O_Si_bridges": 44, "oxygens_on_one_Si": 8, "O_O_bonds": 0}, "structure_from_the_learned_potentials": {"cell_angstrom": [10.5, 10.5, 28.0], "elements": "Si Si O O O Si O Si Si O O Si O O Si O O O O O O Si O O Si Si Si Si O O O Si O O O O Si O Si O O O O O Si O O O Si O O Si O Si O O Si O O O Si O Si O O O O O Si O Si O Hf O Hf O O O O O O O O O Hf Hf Hf Hf O O O O O O O Hf Hf Hf O O O O O Hf Hf O O O O Hf O Hf O O O Hf O Hf Hf O Hf O O Hf O O O O Hf Hf Hf O Hf O O O O O Hf O Hf O O O Li O Ga Li O O O Li O Ga Li O Ga O Ga O", "tags": "1101001110111000010010110100001001100010000000110111110001011111001110111111111111212121212221121122212222212222121221221212122121211121211112221111111111111111", "positions_angstrom": [[9.317, 6.36, 12.04], [5.751, 7.557, 9.49], [6.332, 1.3, 5.168], [7.163, 2.284, 13.323], [5.314, 8.679, 8.375], [4.929, 1.329, 6.022], [2.75, 3.132, 14.179], [8.026, 3.804, 10.536], [3.626, 4.323, 13.568], [9.841, 3.925, 6.895], [6.502, 3.599, 11.033], [9.396, 1.066, 11.514], [0.937, 3.589, 11.375], [1.359, 10.039, 5.415], [8.41, 9.022, 7.362], [3.289, 8.158, 5.595], [5.456, 6.79, 6.391], [0.428, 6.094, 11.977], [3.045, 9.826, 7.608], [9.927, 9.384, 6.933], [4.513, 6.621, 9.999], [8.284, 3.799, 7.357], [2.731, 1.952, 10.397], [0.349, 1.022, 10.804], [10.483, 0.13, 6.06], [2.778, 9.917, 13.7], [7.74, 1.018, 5.942], [6.879, 6.454, 7.086], [4.402, 2.863, 6.102], [0.426, 1.409, 6.93], [3.138, 0.485, 14.858], [3.821, 6.833, 6.374], [3.861, 0.31, 5.331], [9.604, 1.286, 13.137], [8.72, 6.542, 13.535], [8.003, 7.577, 6.757], [0.567, 2.962, 7.321], [3.082, 6.84, 7.852], [1.158, 2.366, 10.333], [7.867, 2.301, 6.929], [8.279, 9.181, 8.954], [9.19, 0.723, 5.189], [6.716, 6.516, 8.705], [3.444, 5.372, 5.748], [4.472, 10.071, 8.381], [1.948, 3.514, 6.747], [4.275, 9.143, 17.351], [4.299, 10.44, 9.926], [2.856, 9.693, 5.977], [8.694, 9.271, 14.792], [8.73, 2.407, 10.942], [3.431, 5.814, 9.052], [6.566, 8.304, 10.695], [8.599, 2.242, 14.089], [8.104, 3.951, 8.948], [0.556, 2.949, 8.939], [3.469, 4.04, 6.697], [3.043, 10.461, 12.199], [7.447, 10.14, 6.724], [0.815, 1.553, 16.285], [5.97, 2.794, 12.328], [2.588, 5.534, 18.954], [1.558, 5.086, 11.422], [2.876, 5.08, 12.353], [3.98, 4.497, 8.202], [5.157, 0.792, 7.555], [2.128, 5.483, 9.942], [8.475, 10.252, 11.289], [3.754, 0.891, 11.103], [7.414, 4.981, 6.661], [8.118, 8.852, 10.531], [9.068, 7.705, 11.141], [7.799, 7.264, 18.374], [2.114, 2.979, 19.205], [7.678, 0.144, 18.976], [8.63, 5.089, 11.29], [9.352, 2.878, 19.26], [8.461, 6.731, 16.393], [2.987, 3.942, 16.696], [5.111, 3.845, 13.175], [4.976, 5.473, 17.788], [1.172, 9.665, 13.796], [2.304, 9.645, 22.823], [8.749, 5.504, 18.804], [2.302, 2.961, 21.298], [10.421, 10.421, 15.096], [5.801, 8.21, 21.304], [0.519, 5.445, 18.933], [4.052, 6.806, 20.818], [2.487, 8.486, 19.222], [9.303, 9.641, 22.828], [7.551, 9.328, 21.011], [2.301, 1.585, 22.77], [8.663, 1.26, 15.403], [1.821, 0.348, 18.598], [4.054, 0.295, 22.395], [3.952, 7.14, 18.394], [7.636, 3.63, 18.44], [2.302, 6.835, 22.773], [0.552, 9.328, 21.008], [0.555, 6.807, 20.817], [0.154, 4.087, 17.431], [0.552, 4.078, 21.005], [5.802, 2.962, 21.298], [7.553, 0.294, 22.396], [2.3, 4.393, 22.824], [7.55, 6.808, 20.817], [3.986, 1.691, 17.514], [4.051, 1.557, 20.814], [7.552, 5.545, 22.397], [0.554, 1.556, 20.812], [9.302, 2.96, 21.298], [0.782, 5.77, 15.342], [5.803, 4.389, 22.827], [7.402, 1.662, 17.793], [4.052, 5.545, 22.399], [7.553, 1.556, 20.813], [9.53, 4.938, 15.932], [0.553, 5.544, 22.396], [9.303, 6.832, 22.771], [0.569, 9.14, 18.512], [4.052, 4.079, 21.01], [2.996, 7.086, 16.649], [9.302, 8.21, 21.302], [5.924, 7.695, 19.071], [4.055, 9.331, 21.006], [9.302, 1.58, 22.766], [9.265, 3.649, 14.41], [2.303, 8.211, 21.301], [3.865, 10.484, 18.765], [0.553, 0.295, 22.394], [7.607, 9.297, 17.434], [3.884, 3.918, 18.52], [9.179, 8.404, 19.257], [5.802, 9.639, 22.832], [5.742, 0.052, 19.311], [9.303, 4.391, 22.825], [6.068, 7.617, 15.107], [2.701, 2.076, 15.891], [0.494, 9.278, 16.532], [0.494, 1.936, 18.429], [5.803, 1.579, 22.765], [7.553, 4.079, 21.008], [5.799, 6.83, 22.773], [5.757, 1.499, 16.868], [5.849, 0.144, 15.487], [7.55, 10.311, 15.882], [4.607, 7.084, 13.833], [9.78, 0.308, 18.622], [5.022, 1.599, 11.815], [3.941, 5.496, 14.646], [5.55, 5.694, 15.96], [7.68, 4.179, 16.609], [2.507, 5.535, 15.867], [1.09, 7.514, 16.198], [3.751, 8.686, 14.115], [4.888, 9.071, 15.585], [5.758, 3.312, 19.191], [7.914, 7.578, 14.834], [0.48, 7.083, 17.989]]}, "structure_after_r2SCAN": {"cell_angstrom": [10.5, 10.5, 28.0], "elements": "Si Si O O O Si O Si Si O O Si O O Si O O O O O O Si O O Si Si Si Si O O O Si O O O O Si O Si O O O O O Si O O O Si O O Si O Si O O Si O O O Si O Si O O O O O Si O Si O Hf O Hf O O O O O O O O O Hf Hf Hf Hf O O O O O O O Hf Hf Hf O O O O O Hf Hf O O O O Hf O Hf O O O Hf O Hf Hf O Hf O O Hf O O O O Hf Hf Hf O Hf O O O O O Hf O Hf O O O Li O Ga Li O O O Li O Ga Li O Ga O Ga O", "tags": "1101001110111000010010110100001001100010000000110111110001011111001110111111111111212121212221121122212222212222121221221212122121211121211112221111111111111111", "positions_angstrom": [[9.186, 6.329, 12.026], [5.726, 7.542, 9.485], [6.332, 1.3, 5.168], [6.99, 2.245, 13.214], [5.314, 8.679, 8.375], [4.929, 1.329, 6.022], [2.683, 3.079, 13.99], [7.916, 3.776, 10.516], [3.526, 4.334, 13.483], [9.841, 3.925, 6.895], [6.375, 3.508, 10.915], [9.317, 1.066, 11.486], [0.895, 3.571, 11.368], [1.359, 10.039, 5.415], [8.41, 9.022, 7.362], [3.289, 8.158, 5.595], [5.456, 6.79, 6.391], [0.292, 6.048, 11.924], [3.045, 9.826, 7.608], [9.927, 9.384, 6.933], [4.489, 6.602, 9.992], [8.284, 3.799, 7.357], [2.664, 1.926, 10.323], [0.275, 1.018, 10.797], [10.483, 0.13, 6.06], [2.4, 9.837, 13.541], [7.74, 1.018, 5.942], [6.879, 6.454, 7.086], [4.402, 2.863, 6.102], [0.426, 1.409, 6.93], [2.598, 0.42, 14.729], [3.821, 6.833, 6.374], [3.861, 0.31, 5.331], [9.477, 1.335, 13.106], [8.555, 6.534, 13.518], [8.003, 7.577, 6.757], [0.567, 2.962, 7.321], [3.082, 6.84, 7.852], [1.103, 2.347, 10.33], [7.867, 2.301, 6.929], [8.279, 9.181, 8.954], [9.19, 0.723, 5.189], [6.716, 6.516, 8.705], [3.444, 5.372, 5.748], [4.472, 10.071, 8.381], [1.948, 3.514, 6.747], [3.878, 9.217, 17.158], [4.278, 10.433, 9.923], [2.856, 9.693, 5.977], [8.376, 9.366, 14.609], [8.654, 2.398, 10.907], [3.4, 5.804, 9.05], [6.52, 8.305, 10.688], [8.398, 2.277, 14.006], [8.104, 3.951, 8.948], [0.556, 2.949, 8.939], [3.469, 4.04, 6.697], [2.813, 10.415, 12.081], [7.447, 10.14, 6.724], [0.455, 1.62, 16.095], [5.807, 2.792, 12.249], [2.169, 5.606, 18.764], [1.463, 5.088, 11.373], [2.775, 5.153, 12.303], [3.98, 4.497, 8.202], [5.157, 0.792, 7.555], [2.061, 5.486, 9.897], [8.409, 10.244, 11.284], [3.627, 0.851, 11.075], [7.414, 4.981, 6.661], [8.07, 8.846, 10.524], [8.989, 7.678, 11.127], [7.372, 7.342, 18.188], [1.633, 3.091, 19.004], [7.234, 0.254, 18.772], [8.452, 5.065, 11.31], [8.907, 2.968, 19.044], [8.122, 6.861, 16.248], [2.511, 3.981, 16.514], [5.025, 3.939, 13.05], [4.55, 5.518, 17.597], [0.795, 9.557, 13.544], [1.852, 9.732, 22.618], [8.288, 5.575, 18.622], [1.85, 3.048, 21.093], [10.164, 10.451, 14.914], [5.35, 8.297, 21.098], [0.1, 5.483, 18.745], [3.6, 6.893, 20.612], [2.066, 8.563, 19.015], [8.852, 9.728, 22.623], [7.1, 9.415, 20.806], [1.85, 1.672, 22.565], [8.396, 1.307, 15.314], [1.381, 0.433, 18.445], [3.602, 0.382, 22.19], [3.535, 7.185, 18.191], [7.195, 3.738, 18.192], [1.851, 6.922, 22.568], [0.1, 9.415, 20.802], [0.103, 6.894, 20.611], [-0.314, 4.187, 17.209], [0.1, 4.165, 20.8], [5.35, 3.049, 21.093], [7.102, 0.381, 22.191], [1.848, 4.48, 22.619], [7.099, 6.895, 20.612], [3.563, 1.74, 17.339], [3.599, 1.644, 20.609], [7.101, 5.632, 22.191], [0.103, 1.643, 20.607], [8.851, 3.048, 21.092], [0.465, 5.838, 15.139], [5.352, 4.476, 22.622], [6.978, 1.759, 17.565], [3.6, 5.632, 22.194], [7.102, 1.644, 20.608], [9.183, 5.096, 15.702], [0.101, 5.631, 22.19], [8.851, 6.919, 22.566], [0.138, 9.203, 18.335], [3.601, 4.166, 20.805], [2.592, 7.156, 16.451], [8.851, 8.298, 21.097], [5.484, 7.777, 18.876], [3.604, 9.418, 20.801], [8.851, 1.668, 22.561], [9.012, 3.708, 14.269], [1.852, 8.298, 21.096], [3.413, 10.505, 18.594], [0.102, 0.382, 22.189], [7.172, 9.392, 17.243], [3.441, 3.975, 18.324], [8.747, 8.477, 19.059], [5.35, 9.726, 22.627], [5.299, 0.173, 19.099], [8.851, 4.478, 22.62], [5.776, 7.686, 14.912], [2.357, 2.098, 15.715], [0.172, 9.315, 16.368], [0.047, 2.004, 18.21], [5.352, 1.666, 22.56], [7.101, 4.166, 20.803], [5.348, 6.917, 22.568], [5.317, 1.44, 16.744], [5.484, 0.201, 15.288], [7.205, 10.405, 15.686], [4.34, 7.081, 13.729], [9.343, 0.378, 18.394], [4.825, 1.59, 11.854], [3.763, 5.47, 14.611], [5.458, 5.537, 15.836], [7.212, 4.37, 16.367], [2.195, 5.594, 15.663], [0.73, 7.546, 16.059], [3.414, 8.652, 13.978], [4.558, 9.106, 15.42], [5.332, 3.397, 18.988], [7.614, 7.678, 14.675], [0.056, 7.128, 17.818]]}, "run_times": ["melt and quench of 2 cells with the learned potential PET-MAD, 64 runs (160 atoms): 3,092 to 6,317 s each on 4 vCPUs (AMD EPYC, Intel Xeon).", "r²SCAN relaxation, 128 runs (160 atoms): 94 to 675 s each on 16 vCPUs (AMD EPYC, Intel Xeon).", "HSE06 single point, 4 runs (160 atoms): 408 to 799 s each on 16 vCPUs (AMD EPYC, Intel Xeon)."]}